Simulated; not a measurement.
{"formula": "CaNi12P6", "space_group": "R-3m", "property": "relaxed structure and formation energy", "method": {"name": "r²SCAN", "program": "dft", "known_error": "On compounds other than oxides and halides in our tests, it missed measured formation enthalpies by 0.06 eV per atom and volumes by 1.6% on average. Its competing phases and elements may have used any of our builds. Put on one zero, their energies agreed within 0.13 meV per atom in nine of ten, but about one magnetic run in fifty ended in another state."}, "notes": ["A learned potential took the relaxation's first steps, and DFT finished it. No distortion of lower symmetry was looked for, except any that an order of spins or orbitals brings, so the crystal may be unstable against one.", "The hull is built from a list of measured and predicted phases of these elements, in the same method. Most of those were relaxed by a learned potential and then loosely by DFT, which in a few left the potential's cell as it was.", "In our tests the cohesive energies of 22 transition metals missed by 0.4 eV per atom on average, and a compound carries its elements' errors in proportion.", "The states at the Fermi level are averaged over about 0.1 eV.", "A label such as Ni1 counts that element's sites, in the structure's order.", "The formation energy is relative to fcc Ca, ferromagnetic fcc Ni and black P (measured enthalpies usually start from red P or else from white P, which lies higher).", "Our list of phases has no other structure of this formula, so none was compared."], "values": {"formation_energy_eV_per_atom": -0.525, "energy_above_hull_meV_per_atom": 98, "cohesive_energy_eV_per_atom": 4.64, "band_gap_eV": 0.0, "states_at_fermi_level_per_eV_per_atom": 0.61, "unenhanced_sommerfeld_coefficient_mJ_per_K2_per_mol_of_atoms": 1.44, "density_g_per_cm3": 6.48, "volume_Å3_per_atom": 12.55, "magnetic_order": "none", "dimensions_of_bonding": 3, "is_polar": false, "nearest_neighbours_Å": {"Ni–P": 2.19, "Ca–P": 3.34}, "neighbours": {"Ca": "6 P at 3.34 Å [6 more P at 3.96 Å]", "Ni1": "4 P (2 at 2.19 and 2 at 2.23 Å) and 7 Ni at 2.63 to 2.76 Å", "Ni2": "3 P (2 at 2.22 and 1 at 2.23 Å) and 9 Ni at 2.60 to 2.85 Å", "P": "7 Ni (2 at 2.19, 2 at 2.22 and 3 at 2.23 Å) and 1 Ca at 3.34 Å [PNi₇Ca square antiprism]"}, "shortest_distances_of_other_pairs_Å": {"Ca–Ni": 3.39}, "lowest_mixture_of_other_formulas": [{"formula": "CaNi5P3", "space_group": "Cmcm", "share_of_atoms": 0.474, "formation_energy_eV_per_atom": -0.77, "structure_is_by_analogy": true}, {"formula": "Ni12P5", "space_group": "I4/m", "share_of_atoms": 0.447, "formation_energy_eV_per_atom": -0.485, "structure_is_from": "the Materials Project"}, {"formula": "Ni2P", "space_group": "Fm-3m", "share_of_atoms": 0.079, "formation_energy_eV_per_atom": -0.524, "structure_is_from": "Alexandria"}], "energy_above_that_mixture_meV_per_atom": 98}, "structure": {"cell": {"a": 10.117, "c": 8.068}, "sites": [["Ca", "3a", 0, 0, 0], ["Ni", "18g", 0.3699, 0, 0.5], ["Ni", "18h", 0.094, 0.906, 0.3677], ["P", "18h", 0.1441, 0.8559, 0.6219]], "relaxed_in": "r²SCAN", "before_relaxation": {"source": "a calculated one from the Alexandria database", "space_group": "R-3m", "cell": {"a": 10.219, "c": 8.087}, "sites": [["Ca", "3a", 0, 0, 0], ["Ni", "18g", 0.3711, 0, 0.5], ["Ni", "18h", 0.0925, 0.9075, 0.3649], ["P", "18h", 0.1448, 0.8552, 0.6192]]}}, "notes_on_the_results": {"notes": ["Through its 6 P, Ca shares edges with 12 Ni, and corners with 18 Ni. Through its 4 P, Ni1 shares edges with 2 Ca and 5 Ni, and corners with 14 Ni (Ni–P–Ni 74 to 143°). Through its 3 P, Ni2 shares edges with 4 Ni, and corners with 3 Ca and 10 Ni (Ni–P–Ni 74 to 143°).", "The Ni₂P in the mixture lies 33 meV per atom below a measured form, which is in space group P-62m (COD 1537576).", "No lower state came from starting with parallel or opposed spins."]}, "run_times": {"relaxation_and_ground_state": ["The learned potential PET-OMat, first guess at the structure, which DFT may not use (19 atoms): 14 s on 4 vCPUs (AMD EPYC).", "r²SCAN single point, 3 runs (19 atoms): from 18 s (175 k-points, light settings) to 21 s (160 k-points, light settings) on 4 vCPUs (Intel Xeon), summing to 59 s.", "r²SCAN single point, 10 runs: from 11 s to 89 s (both of those: 19 atoms, 175 k-points, spin-polarised, light settings) on 16 vCPUs, summing to 4.5 min.", "r²SCAN relaxation (19 atoms, 176 k-points, 6 steps): 23 s on 16 vCPUs (Intel Xeon).", "r²SCAN single point with band energies (19 atoms, 6×6×6 k-mesh, bands at 116 k-points): 23 s on 16 vCPUs (Intel Xeon).", "Together these used 89 vCPU-minutes."]}}